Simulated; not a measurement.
{"formula": "NdVGe3", "space_group": "P6_3/mmc", "property": "magnetic ground state among collinear orders", "method": {"name": "r²SCAN", "program": "our DFT code", "known_error": "On metals of V to Ni other than oxides and halides in our tests, it told rightly whether a magnet has a net moment or is an antiferromagnet in 82 of 96, made strong magnets' net moments 14% too large on average, and gave moments to 13 of 22 that have no magnetic order. Its competing phases and elements may have used one too. Put on one zero, their energies agreed within 0.13 meV per atom in nine of ten, but about one magnetic run in fifty ended in another state."}, "notes": ["The moments are spins alone, and a site's is that within a sphere whose radius is about 0.4 of its atom's shortest bond.", "Nd is calculated as trivalent, with its 4f electrons held in the core, so their moment and levels are left out. Its PAW file is pslibrary's, regenerated with an added f projector that was set by agreement with VASP.", "r²SCAN can give a metal moments that are too large, or that the real one lacks, and can choose the wrong order."], "caution": "Some of these results are doubtful; see the notes after them.", "structure": {"cell": {"a": 6.216, "c": 5.746}, "sites": [["Nd", "2c", "1/3", "2/3", 0.25], ["V", "2a", 0, 0, 0], ["Ge", "6h", 0.8029, 0.6058, 0.25]], "relaxed_in": "r²SCAN", "starting_structure": "a calculated one from the Materials Project"}, "values": {"magnetic_order_without_4f_moments": "antiferromagnetic", "kind_of_order_is_decided_in_this_method": true, "net_moment_without_4f_moments_μB_per_formula_unit": 0.0, "site_moments_without_4f_moments_μB": {"V": [1.53, -1.53]}, "list_of_orders": [{"order": "the ground state's order (spins opposed in all of the V–V pairs at 2.86 Å and none at 6.19 Å)", "energy_meV_per_magnetic_atom": -126}, {"order": "spins opposed in all of the V–V pairs at 2.86 Å and 2/3 at 6.19 Å", "energy_meV_per_magnetic_atom": -78}, {"order": "spins opposed in half of the V–V pairs at 2.86 Å and none at 6.19 Å (1.1 μB on V)", "energy_meV_per_magnetic_atom": -43}, {"order": "spins opposed in half of the V–V pairs at 2.86 Å and 2/3 at 6.19 Å (1.1 μB on V)", "energy_meV_per_magnetic_atom": -3.6}, {"order": "parallel spins (0.9 μB on V)", "energy_meV_per_magnetic_atom": 0}]}, "ground_state": {"method": "r²SCAN", "program": "our DFT code", "energy_above_hull_meV_per_atom": 0}, "notes_on_the_results": {"notes": ["By their coarse meshes of k-points, the list's energies can be several meV off.", "Spins are opposed in all of the V–V pairs at 2.87 Å. The spins form alternating (001) layers, 2.9 Å apart.", "This is the lowest state found from nine collinear starts. The list's distances and energies, per V, are from rougher runs with fewer k-points, on one structure close to the final one. With the two compared states relaxed and with the full k-points, this state lies 136 meV per V below parallel spins."]}}